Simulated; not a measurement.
{"formula": "CsRb4CuP2", "space_group": "P6_3/mmc", "property": "electric field gradients and quadrupole couplings", "method": {"name": "r²SCAN+rVV10", "program": "dft", "known_error": "In our tests on 74 crystals, 83 quadrupole couplings of various elements lay typically 10% from the measured ones, and within 25% four times in five, though small ones can be far off."}, "notes": ["The gradients are for atoms at rest. Vzz is the tensor's principal value of largest size. A coupling is the size of eQVzz/h, for the isotope's tabulated quadrupole moment Q (Stone, IAEA, INDC(NDS)-0833, 2021). A site's number counts its element's sites in the structure's order."], "caution": "The crystal's structure or ground state is in some doubt; see the notes after the results.", "structure": {"cell": {"a": 5.9, "c": 18.61}, "sites": [["Cs", "2c", "1/3", "2/3", 0.25], ["Rb", "4e", 0, 0, 0.1472], ["Rb", "4f", "1/3", "2/3", 0.0489], ["Cu", "2d", "1/3", "2/3", 0.75], ["P", "4f", "1/3", "2/3", 0.6306]], "relaxed_in": "r²SCAN+rVV10", "starting_structure": "a calculated one, made by putting other elements into a structure from the Materials Project or the Crystallography Open Database and relaxing it with the learned potential PET-OMat"}, "values": {"sites": {"Cs": {"Vzz_1e21_V_per_m2": 6.12, "asymmetry": 0.0, "isotope": "133Cs", "quadrupole_coupling_size_MHz": 0.507, "highest_NQR_line_MHz": 0.109}, "Rb1": {"Vzz_1e21_V_per_m2": 10.4, "asymmetry": 0.0, "isotope": "87Rb", "quadrupole_coupling_size_MHz": 33.5, "highest_NQR_line_MHz": 16.7}, "Rb2": {"Vzz_1e21_V_per_m2": -2.05, "asymmetry": 0.0, "isotope": "87Rb", "quadrupole_coupling_size_MHz": 6.6, "highest_NQR_line_MHz": 3.3}, "Cu": {"Vzz_1e21_V_per_m2": -11.0, "asymmetry": 0.0, "Vzz_axis": "along c (towards a neighbouring P)", "isotope": "63Cu", "quadrupole_coupling_size_MHz": 58.5, "highest_NQR_line_MHz": 29.2}, "P": {"Vzz_1e21_V_per_m2": -0.23, "asymmetry": 0.0}}}, "ground_state": {"method": "r²SCAN+rVV10", "program": "dft", "energy_above_hull_meV_per_atom": 0, "magnetic_order": "none"}, "notes_on_the_results": {"notes": ["By Löwdin's projections, Cu's d orbitals hold 9.75 electrons, and dxy + dx²−y² − (dxz + dyz)/2 − dz² is +0.14, with z along the axis of Vzz. These counts move charge from anions to cations, so they compare only between sites with like neighbours, and to about 0.03 electron. A positive imbalance makes Vzz more positive, but uneven p orbitals, which aren't counted, often outweigh it.", "The remaining notes are on the crystal's structure and ground state.", "In r²SCAN+rVV10, a gap as narrow as this crystal's is often half the real one, or less."]}, "run_times": {"this_property": ["r²SCAN+rVV10 single point with electric field gradients (16 atoms, 98 k-points): 41 s on 4 vCPUs (Intel Xeon).", "r²SCAN+rVV10 single point (16 atoms, 98 k-points): 45 s on 4 vCPUs (Intel Xeon).", "Together these used 5.7 vCPU-minutes."]}}